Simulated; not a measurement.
{"fragment": "CH3CHCHC", "formula": "C4H5", "face": "ZrSi₂(021)", "about": "Part of a network of reactions for the thermal atomic layer deposition of ZrSi2 on itself. The slab was cut from the crystal at rev-vdW-DF2's lattice (a = 3.698, b = 14.789, c = 3.674 Å), and is 8.9 Å thick, with its lowest 56% of atoms held and Si outermost. In rev-vdW-DF2 it had the lowest surface energy, by only 2.8%, of 36 endings of 9 low-index faces that aren't polar, each in its smallest cell, at chemical potentials midway between those of the film's equilibria with its two neighbouring solids. In rev-vdW-DF2's tests of this slab with Cl, CO and an adatom, a finer k-mesh than the energies' moved an energy of adsorption by up to 0.02 eV (1.3%), a wider cell (where the site was the same) by 0.03 eV (2.3%), and more held layers by 0.10 eV (7.1%), where the percentages are of those energies' mean size. By rev-vdW-DF2's static energies this ending would take up more Si even at the film's Si-poor limit, so a lone fragment here binds to a face that would probably be partly covered.", "method": "Plane-wave PAW DFT. rev-vdW-DF2 made the structures and vibrations, from starts that learned potentials proposed, and r²SCAN+rVV10, optB88-vdW and RPBE are single points on those structures. optB88-vdW is close kin to rev-vdW-DF2, so their agreement shows little, and RPBE has no dispersion, so it binds large fragments too weakly. A star marks what is adsorbed. Each fragment is alone in its cell on a clean face, where a film that grows is crowded and rough. Energies are electronic, with no zero-point energy unless they say so. The slab is Zr18Si36, with its lowest 30 atoms held, in a cell of 0.92 nm² by 25 Å, with a dipole correction. Its k-mesh is 2×2 shifted for structures and 3×3 for energies, which are extrapolated from a Gaussian smearing of 0.2 eV. Each energy had a search for lower electronic states. rev-vdW-DF2's also tested for a magnet, and the other methods have spin only where it found one. Free molecules and solids were relaxed in rev-vdW-DF2 too, in cells and meshes of their own, and each method has one cutoff for them and the slab. Atoms count as bonded within 1.22 times the sum of their covalent radii plus 0.1 Å, and hollows of different stacking aren't told apart. Wavenumbers are with the slab held still, so by the reduced mass the stretch of a bond to one of its atoms is too low, by up to about half where that atom is much the lighter.", "search": "The learned potential PET-MAD relaxed 112 starts, which were made by docking it at random sites. It then tried 64 changes to the lowest. Another learned potential relaxed 144 more starts. DFT relaxed 4 of the proposed structures.", "known_errors": ["Against 9 binding energies of H, O and small molecules on Ru, Rh and Ir, derived from measurements, the mean absolute error was 0.33 eV (29% of the mean size) in rev-vdW-DF2, 0.49 (43%) in r²SCAN+rVV10, 0.33 (29%) in optB88-vdW and 0.29 (25%) in RPBE. In rev-vdW-DF2, all of them were too strong. RPBE's error is mostly that of NH₃ and two alkanes, which it binds too weakly or not at all. In rev-vdW-DF2, 7 differences between them of over 0.2 eV (0.61 on average) were 25% off, and 100% had the right sign. So rev-vdW-DF2 missed our pass mark (0.2 eV and 25%, with differences under 50% off and 85% right in sign). Trends between faces are barely tested. No measured case had a halogen, a precursor or a large ligand, or was on Mo or a compound.", "A random 75 early fragments were searched again, about three times as hard and from another seed. In rev-vdW-DF2 that found a state over 0.1 eV lower (3% of a mean formation energy) in 6 of them, by at most 0.8 eV. The larger ones among them had had about 50 to 65 starts on PET-MAD, where later ones have 112."], "first_starts_that_became_something_else_on_PET-MAD": {"cyclo[CCH(CH3)CH]*": 2}, "formation_energy_eV": {"reaction": "4 CH4(g) → CH3CHCHC* + 5.5 H2(g)", "rev-vdW-DF2": 3.35, "r²SCAN+rVV10": 3.85, "optB88-vdW": 3.33, "RPBE": 4.72, "range": "1.39 eV, 36% of their mean size (0.52 eV without RPBE)", "signs": "agree"}, "in_rev-vdW-DF2": {"bonded": "C to 1 Si and 2 Zr; C to 1 Zr; C to 1 Si", "bonds_to_the_slab_Å": {"C1–Si(s)": [1.87], "C1–Zr(s)": [2.34, 2.43], "C2–Zr(s)": [2.56], "C4–Si(s)": [2.0]}, "own_bonds_Å": {"C1–C2": 1.39, "C2–H3": 1.1, "C2–C4": 1.5, "C4–H5": 1.11, "C4–C6": 1.53, "C6–H7": 1.1, "C6–H8": 1.1, "C6–H9": 1.1}, "bader_charge_e": -1.8, "bader_charges_e": {"C1": -1.23, "C2": -0.13, "H3": 0.03, "C4": -0.52, "H5": 0.03, "C6": 0.03, "H7": 0.0, "H8": 0.0, "H9": 0.0}, "work_function_eV": {"clean": 4.95, "with_it": 4.52}, "d_band_centre_of_the_bonded_atoms_when_clean_eV": 1.31, "largest_move_of_a_slab_atom_Å": 0.2, "poses_and_their_eV_above_it_on_the_structures_mesh": [["C to 1 Si and 2 Zr; C to 1 Zr; C to 1 Si", 0.0], ["C to 1 Si and 2 Zr; C to 1 Zr; C to 1 Si", 0.12], ["C to 1 Si and 2 Zr; C to 1 Si", 0.31]], "structure_Å": "C1 0.00 0.00 0.47; C2 -0.01 -1.18 1.20; H3 -0.88 -1.43 1.82; C4 1.10 -2.20 1.29; H5 2.06 -1.67 1.42; C6 0.88 -3.23 2.39; H7 0.81 -2.73 3.37; H8 1.71 -3.95 2.43; H9 -0.05 -3.80 2.22; Zr(s) -0.91 -1.55 -1.17; Zr(s) 1.17 1.38 -1.01; Si(s) -1.50 1.06 0.10; Si(s) 1.44 -3.06 -0.48"}, "run_times": ["a search for a fragment's poses with the learned potential PET-MAD (63 atoms): 403 s on 16 vCPUs (Intel Xeon).", "relaxations with a learned potential, and not DFT (63 atoms): 23 s on one shared H100.", "rev-vdW-DF2 relaxation of a slab, 5 runs (54 to 63 atoms): 18 to 85 s each on 16 vCPUs (AMD EPYC, Intel Xeon).", "rev-vdW-DF2 single point on a slab, with a search for lower electronic states, 3 runs (54 to 63 atoms): 11 to 140 s each on 16 vCPUs (AMD EPYC, Intel Xeon).", "r²SCAN+rVV10 single point on a slab, with a search for lower electronic states, 2 runs (54 to 63 atoms): 87 to 105 s each on 16 vCPUs (AMD EPYC, Intel Xeon).", "optB88-vdW single point on a slab, with a search for lower electronic states, 2 runs (54 to 63 atoms): 39 to 50 s each on 16 vCPUs (AMD EPYC, Intel Xeon).", "RPBE single point on a slab, with a search for lower electronic states, 2 runs (54 to 63 atoms): 16 to 38 s each on 16 vCPUs (AMD EPYC, Intel Xeon).", "rev-vdW-DF2 force constants of an adsorbate by finite differences in the DFT code, 2 runs (63 atoms): 221 to 303 s each on 16 vCPUs (AMD EPYC)."]}